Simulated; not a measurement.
{"formula": "CaSeO4", "space_group": "P6_422", "property": "orbital make-up of the electronic states", "method": {"name": "r²SCAN, with Löwdin's projections of the states", "program": "our DFT code", "known_error": "In our tests on 61 crystals, our DFT code and VASP agreed within 0.05 eV on a centre and 1 point on a share nine times in ten, but another choice of orbitals often changes a share by 10 to 60% of itself, and typically moves a centre by 0.1 eV, or by 0.3 for an early metal's d and 0.7 for a metal's p."}, "notes": ["Our DFT code projects the states on free atoms' orbitals, made orthogonal by Löwdin's method, and our own script averages over energy, so counts and shares are approximate.", "A shell's centre is the mean energy of the middle 80% of its filled states, over all its element's atoms, and its marks are the means around their 10% and 90% points. Its count includes its share of the bonds, so a formally empty shell has one too.", "What a shell has below the lowest energy that is counted, as in the 2s bands of N, O and F, is left out, so its count can be short.", "Energies are from the valence-band top, and states are counted down to −12 eV. A shell may have gaps between its marks, so its centre is a mean and needn't be a level. Weight in a distant band can pull a mark far out, and the centre too.", "The shares of the highest filled and the lowest empty state are means over any states that are degenerate with them. Those within 0.3 eV can differ, since a flatter band nearby can outweigh that state.", "The empty d shell of Ca is projected on for the shares, and not for the counts.", "The d shell of Ca is wide enough to take in part of the neighbours' states, so its weight in the filled states can be too high.", "These states are calculated without spin–orbit coupling, which would split Se 4p.", "The remaining notes are on the crystal's structure and ground state.", "The gap in r²SCAN is typically 20 to 30% too narrow, by our tests."], "caution": "Some of these results are doubtful; see the notes after them.", "structure": {"cell": {"a": 7.177, "c": 6.612}, "sites": [["Ca", "3c", 0.5, 0, 0], ["Se", "3d", 0.5, 0, 0.5], ["O", "12k", 0.1434, 0.4423, 0.679]], "relaxed_in": "r²SCAN", "starting_structure": "a guess, made by putting other elements into another crystal's structure, and relaxing or resizing it with learned potentials"}, "values": {"filled_shells": {"Se 4p": {"electrons_per_atom": 1.4, "centre_eV": -5.07, "lower_mark_eV": -5.5, "upper_mark_eV": -3.8}, "O 2p": {"electrons_per_atom": 5.0, "centre_eV": -1.98, "lower_mark_eV": -5.5, "upper_mark_eV": -0.4}}, "shares_within_0.3_eV_of_the_valence_band_top_percent": {"O 2p": 98, "Ca 3d": 1, "the rest": 1}, "shares_within_0.3_eV_of_the_conduction_band_bottom_percent": {"O 2p": 29, "Ca 3d": 2, "the rest": 68}, "shares_of_the_highest_filled_state_percent": {"O 2p": 99, "the rest": 1}, "shares_of_the_lowest_empty_state_percent": {"O 2p": 27, "Ca 3d": 2, "the rest": 71}}, "ground_state": {"method": "r²SCAN", "program": "our DFT code", "energy_above_hull_meV_per_atom": 21, "magnetic_order": "none"}, "notes_on_the_results": {"notes": ["The rest of the states lies in shells that aren't named, such as most elements' outer s, or in no orbital, as between the atoms. At the conduction-band bottom it is so large that the named shells are a poor description. Most metals' empty p shells aren't projected on, so their neighbours' counts and shares take in part of that weight.", "The remaining notes are on the crystal's structure and ground state.", "The crystal lies 21 meV per atom above another structure of this formula, one from the Materials Project in space group Cmce."]}, "run_times": {"this_property": ["Our DFT code, r²SCAN single point with density of states, 2 runs (18 atoms, 4×4×4 k-mesh, 9×9×9 k-mesh for the density of states): 14 to 23 s each on 16 vCPUs (AMD EPYC).", "Of these, the runs added for the analysis of the shells (methods run: r²SCAN) used 6.1 vCPU-minutes.", "Of these, the runs added for the analysis of the band edges (methods run: r²SCAN) used 3.7 vCPU-minutes.", "A calculation may also rest on runs that weren't added for it."]}}